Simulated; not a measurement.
{"formula": "ScVB4", "space_group": "P6/mmm", "property": "electric field gradients and quadrupole couplings", "method": {"name": "r²SCAN", "program": "dft", "known_error": "In our tests on 74 crystals, 83 quadrupole couplings of various elements lay typically 10% from the measured ones, and within 25% four times in five, though small ones can be far off."}, "notes": ["The gradients are for atoms at rest. Vzz is the tensor's principal value of largest size. A coupling is the size of eQVzz/h, for the isotope's tabulated quadrupole moment Q (Stone, IAEA, INDC(NDS)-0833, 2021)."], "caution": "Some of these results are doubtful; see the notes after them.", "structure": {"cell": {"a": 3.03, "c": 6.617}, "sites": [["Sc", "1a", 0, 0, 0], ["V", "1b", 0, 0, 0.5], ["B", "4h", "1/3", "2/3", 0.2698]], "relaxed_in": "r²SCAN", "starting_structure": "a calculated one, made by putting other elements into a structure from the Materials Project or the Crystallography Open Database and relaxing it with the learned potential PET-OMat"}, "values": {"sites": {"Sc": {"Vzz_1e21_V_per_m2": 1.85, "asymmetry": 0.0, "isotope": "45Sc", "quadrupole_coupling_size_MHz": 9.85, "highest_NQR_line_MHz": 2.11}, "V": {"Vzz_1e21_V_per_m2": -0.84, "asymmetry": 0.0, "isotope": "51V", "quadrupole_coupling_size_MHz": 1.05, "highest_NQR_line_MHz": 0.225}, "B": {"Vzz_1e21_V_per_m2": 0.32, "asymmetry": 0.0, "Vzz_axis": "along c", "isotope": "11B", "quadrupole_coupling_size_MHz": 0.317, "highest_NQR_line_MHz": 0.158}}}, "ground_state": {"method": "r²SCAN", "program": "dft", "energy_above_hull_meV_per_atom": 0, "magnetic_order": "none"}, "notes_on_the_results": {"notes": ["By Löwdin's projections, B's p orbital along the axis of Vzz holds 0.92 electrons, and the two across it 0.87 each on average. These counts move charge from anions to cations, so they compare only between sites with like neighbours, and to about 0.03 electron. In our tests an imbalance of under 0.2 electron followed the gradient poorly.", "At Sc and V, a coarser mesh of k-points may change the gradient by up to a quarter, or by 0.04 × 10²¹ V/m² where it is small."]}, "run_times": {"this_property": ["r²SCAN single point with electric field gradients, 2 runs (6 atoms): 10 s (4,410 k-points) and 17 s (9,477 k-points) on 4 vCPUs (AMD EPYC).", "r²SCAN single point (6 atoms, 2,048 k-points): 11 s on 4 vCPUs (AMD EPYC).", "Together these used 2.5 vCPU-minutes."]}}